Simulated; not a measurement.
{"formula": "K4ReO4", "space_group": "C2/m", "property": "altermagnetism and spin splitting", "method": {"name": "r²SCAN", "program": "dft", "known_error": "Its classing of a given order agreed with a second analysis for all 137 antiferromagnets in our tests, so it is as sure as the calculated order and structure."}, "notes": ["These values belong to the calculated collinear order, which may well not be the real one, and another order would have others.", "In the calculated order, spins are opposed in half of the Re–Re pairs at 5.64 Å and in all at 6.24 Å. The real crystal's pattern can be another.", "The values leave out spin–orbit coupling.", "The remaining notes are on the crystal's structure and ground state.", "The magnetic orders were compared without spin–orbit coupling, which is strong on Re, and can change which is lowest.", "r²SCAN can choose the wrong magnetic order, or give one to a crystal that really has none."], "caution": "The crystal's structure or ground state is in some doubt; see the notes after the results.", "values": {"is_altermagnet": false, "largest_spin_moment_within_a_sphere_μB": 0.38}, "structure": {"cell": {"a": 9.398, "b": 6.255, "c": 6.236, "beta": 106.91}, "sites": [["K", "4i", 0.195, 0, 0.5821], ["K", "4i", 0.3802, 0, 0.1343], ["Re", "2a", 0, 0, 0], ["O", "8j", 0.1098, 0.2095, 0.1979]], "relaxed_in": "r²SCAN", "starting_structure": "a calculated one, made by putting other elements into a structure from the Materials Project or the Crystallography Open Database and relaxing it with the learned potential PET-OMat"}, "ground_state": {"method": "r²SCAN", "program": "dft", "energy_above_hull_meV_per_atom": 32, "magnetic_order": "antiferromagnetic"}, "notes_on_the_results": {"notes": ["It isn't an altermagnet, since a translation takes one spin's atoms to the other's, which makes the two spins' bands the same at every k-point. None of the orders that were searched is one.", "The remaining notes are on the crystal's structure and ground state.", "Without a U, the gap in r²SCAN of a compound with moments on an open d shell can be several times too narrow."]}}